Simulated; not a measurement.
{"formula": "Sr6ScAl(BO3)6", "space_group": "R-3", "property": "Seebeck coefficient against doping and temperature", "of": {"carriers": "electrons"}, "method": {"name": "Boltzmann equation at a constant relaxation time, on r²SCAN's bands with spin–orbit coupling", "program": "The DFT code and BoltzTraP2 26.3.1", "known_error": "In our only tests with gaps over 1 eV in r²SCAN, on three oxides and TiCoSb, whose gaps reach 2.2 eV, it fell short of all 14 measured coefficients, typically by a third."}, "notes": ["BoltzTraP2 interpolated the bands from 22 k-points that symmetry leaves distinct, and misses further points near the edges by about 3 meV.", "Each mass is that of one parabolic band with as many electrons and the same conductivity or Seebeck coefficient.", "The values without an axis are for grains of all orientations side by side.", "While one sign of carrier conducts, the coefficient depends on how the relaxation time changes with energy, and not on its length. The second set of values has scattering in proportion to the density of states, which in doped crystals missed measurements by more, nearly always falling short, and sometimes had the wrong sign.", "Doping only moves the Fermi level in the static crystal's bands, which is crude at 10²¹ per cm³. Phonon drag and polarons are left out, and whether the crystal can be so doped or so heated isn't calculated.", "The remaining notes are on the crystal's structure and ground state.", "The gap in r²SCAN is typically 20 to 30% too narrow, by our tests."], "caution": "Some of these results are doubtful; see the notes after them.", "values": {"net_doping_per_cm3": [1e+18, 1e+19, 1e+20, 1e+21], "seebeck_coefficient_microvolt_per_K": {"300 K": [-791, -593, -394, -189], "600 K": [-804, -606, -407, -202], "900 K": [-812, -614, -415, -212]}, "seebeck_coefficient_with_scattering_by_density_of_states_microvolt_per_K": {"300 K": [-795, -596, -398, -195], "600 K": [-812, -613, -415, -212], "900 K": [-862, -674, -477, -282]}, "seebeck_coefficient_by_axis_microvolt_per_K": {"a": {"300 K": [-791, -592, -393, -189], "600 K": [-803, -605, -406, -201], "900 K": [-812, -614, -415, -211]}, "c": {"300 K": [-792, -594, -395, -192], "600 K": [-807, -609, -410, -206], "900 K": [-814, -616, -418, -214]}}, "conductivity_over_relaxation_time_1e18_per_ohm_m_s": {"300 K": [0.00056, 0.0056, 0.056, 0.51], "600 K": [0.00031, 0.0031, 0.031, 0.28], "900 K": [0.00021, 0.0021, 0.021, 0.19]}, "conductivity_over_relaxation_time_by_axis_1e18_per_ohm_m_s": {"a": {"300 K": [0.00068, 0.0068, 0.067, 0.62], "600 K": [0.00037, 0.0037, 0.037, 0.34], "900 K": [0.00025, 0.0025, 0.025, 0.23]}, "c": {"300 K": [0.00032, 0.0032, 0.032, 0.29], "600 K": [0.00018, 0.0018, 0.018, 0.17], "900 K": [0.00013, 0.0013, 0.012, 0.12]}}, "fermi_level_above_the_conduction_band_bottom_eV": {"300 K": [-0.21, -0.15, -0.09, -0.03], "600 K": [-0.44, -0.33, -0.21, -0.08], "900 K": [-0.69, -0.51, -0.33, -0.14]}, "conductivity_mass_in_electron_masses": {"300 K": [50, 50, 51, 56], "600 K": [91, 92, 92, 100], "900 K": [130, 130, 140, 150]}, "seebeck_mass_in_electron_masses": {"300 K": [10, 10, 9.9, 8.8], "600 K": [5.5, 5.5, 5.5, 4.9], "900 K": [3.9, 3.9, 3.9, 3.5]}, "highest_power_factor_over_relaxation_time_1e10_W_per_m_K2_s": {"300 K": 1.8, "600 K": 1.1, "900 K": 0.86}, "doping_at_that_power_factor_per_cm3": {"300 K": 9e+20, "600 K": 1e+21, "900 K": 1e+21}, "seebeck_coefficient_at_that_power_factor_microvolt_per_K": {"300 K": -204, "600 K": -202, "900 K": -212}, "gap_of_these_bands_eV": 5.38}, "structure": {"cell": {"a": 12.04, "c": 9.002}, "sites": [["Sr", "18f", 0.0401, 0.4727, 0.305], ["Sc", "3a", 0, 0, 0], ["Al", "3b", 0, 0, 0.5], ["B", "18f", 0.056, 0.1864, 0.2388], ["O", "18f", 0.0108, 0.2643, 0.1914], ["O", "18f", 0.0279, 0.8754, 0.1428], ["O", "18f", 0.0439, 0.1501, 0.3862]], "relaxed_in": "r²SCAN", "starting_structure": "a calculated one from the Materials Cloud three-dimensional crystals database, as copied in the data set Massive Atomic Diversity"}, "ground_state": {"method": "r²SCAN", "program": "dft", "energy_above_hull_meV_per_atom": 0, "magnetic_order": "none"}, "notes_on_the_results": {"notes": ["The electrons are so heavy that they may hop rather than move in bands, which the calculation assumes.", "The bands have a gap of 5.38 eV, against a gap of 5.37 eV without spin–orbit coupling.", "Within 0.3 eV of their bottom, the conduction bands have minima at the zone-boundary point k = (0.5, 0, 0.5) (one valley), at Γ (one valley, 0.03 eV higher) and at the zone-boundary point k = (0, 1, 0.5) (one valley, 0.18 eV higher). Here k is in the reciprocal axes of the conventional cell. Valleys with a barrier of under 15 meV between them count as one.", "At 900 K and light doping, the undoped crystal's own electrons and holes shrink the second set's values, which then hang on the gap.", "The highest power factor is sought among the dopings of 10¹⁷ to 10²¹ per cm³ that give the coefficient the carriers' own sign, and leave the Fermi level within 0.5 eV of the gap. At 600 and 900 K it is still rising at one of those limits."]}, "run_times": {"this_property": ["r²SCAN+SOC single point with band energies, 2 runs (32 atoms, 3×3×3 k-mesh): 22 s (bands at 19 k-points) and 39 s (bands at 43 k-points) on 16 vCPUs (AMD EPYC).", "BoltzTraP2, band interpolation and Boltzmann transport (32 atoms, 23 bands, 22 irreducible k-points): 6 s on 4 vCPUs (AMD EPYC).", "BoltzTraP2, band interpolation and search for valleys (32 atoms, 23 bands, 22 irreducible k-points): 3 s on 4 vCPUs (AMD EPYC).", "Together these used 17 vCPU-minutes."]}}